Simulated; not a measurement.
{"formula": "BaNi2P4", "space_group": "I4/mmm", "property": "vacancy", "of": {"defect": "Ba vacancy", "charge": 0}, "method": {"name": "r²SCAN supercell, relaxed in a fixed cell", "program": "dft", "known_error": "In 25 pure metals the vacancy's energy was 0.3 eV from the measured one on average and up to 1.1 eV off; no alloy or metallic compound was checked, and of magnetic compounds only two oxides, whose O vacancies were 0.3 and 0.9 eV too high."}, "notes": ["It is in a supercell of 56 atoms that repeats every 10.9 Å.", "In the compound the chemical potential of Ba is at most its element's, and wherever it is lower, the vacancy costs less by as much."], "structure": {"cell": {"a": 6.538, "c": 5.744}, "sites": [["Ba", "2a", 0, 0, 0], ["Ni", "4d", 0, 0.5, 0.25], ["P", "8j", 0.257, 0.5, 0]], "relaxed_in": "r²SCAN", "starting_structure": "a calculated one from the Materials Project"}, "values": {"formation_energy_with_its_atom_put_in_its_element_eV": 4.11, "the_same_with_no_atom_moved_eV": 4.27, "element_as": "bcc Ba (space group Im-3m)", "change_of_net_moment_muB": 0.0}, "ground_state": {"method": "r²SCAN", "program": "dft", "energy_above_hull_meV_per_atom": 0, "magnetic_order": "none"}, "notes_on_the_results": {"notes": ["Relaxing moves the nearest atoms: 16 P by between 0.11 Å inwards and 0.03 Å outwards; 8 Ni by 0.01 Å outwards.", "A learned potential (PET-OMat) gave DFT its first guess, and found no other low minimum by pushing the atoms around this vacancy."]}, "run_times": {"this_property": ["The learned potential PET-OMat, relaxations of a supercell with a vacancy (55 atoms, 1 defect position): 29 s on 16 vCPUs (AMD EPYC).", "r²SCAN relaxation in a fixed cell, 2 runs (3×3×3 k-mesh): 19 s (56 atoms, 5 steps) and 21 s (55 atoms, 4 steps) on 16 vCPUs (AMD EPYC).", "r²SCAN single point, 4 runs (55 atoms): from 12 s (3×3×3 k-mesh) to 31 s (3×3×3 k-mesh, spin-polarised) on 16 vCPUs (AMD EPYC), summing to 90 s.", "r²SCAN single point, 2 runs (7 atoms): 5 s (6×6×6 k-mesh) and 11 s (1,536 k-points) on 4 vCPUs (AMD EPYC).", "Together these used 43 vCPU-minutes.", "Its runs, timed or not, include those on the perfect crystal, but not any shared ones behind its element's energy."]}}